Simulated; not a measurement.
{"formula": "Ti4NiAg", "space_group": "P4/mmm", "property": "magnetic moments under pressure", "method": {"name": "r²SCAN, from cells of slightly less and more volume with the shape and atoms relaxed, at 0 K", "program": "dft", "known_error": "In our tests of r²SCAN on three strongly magnetic metals, the net moment's fall with pressure was within 12% of the measured one in two of them, but three times too small in YFe₂, and in 29 crystals whose d ln m/d ln V was 1 or more, another meta-GGA found no magnetic order in half, and typically differed by a factor of two in the rest."}, "caution": "The crystal's structure or ground state is in some doubt; see the notes after the results.", "values": {"log_moment_slope_with_log_volume": 9.68, "hydrostatic_bulk_modulus_GPa": 131}, "structure": {"cell": {"a": 2.965, "c": 10.784}, "sites": [["Ti", "2g", 0, 0, 0.3137], ["Ti", "2h", 0.5, 0.5, 0.143], ["Ni", "1a", 0, 0, 0], ["Ag", "1d", 0.5, 0.5, 0.5]], "relaxed_in": "r²SCAN", "starting_structure": "a calculated one, made by putting other elements into a structure from the Materials Project or the Crystallography Open Database and relaxing it with the learned potential PET-OMat"}, "ground_state": {"method": "r²SCAN", "program": "dft", "energy_above_hull_meV_per_atom": 0, "magnetic_order": "antiferromagnetic", "kind_of_order_is_decided_in_this_method": false}, "notes_on_the_results": {"notes": ["With 2% less and more volume (steps of 0.02 in ln V), and the shape and atoms relaxed, in the same magnetic order, the pressure changes by +2.73 and −2.49 GPa, which is a bulk modulus of 131 GPa. Each 1% of volume changes a by 0.29% and c by 0.41%.", "The integral of the spin density's size, which is 0.16 μB per atom, changes by −17.56% when squeezed and by +21.15% when stretched, so d ln m/d ln V is 9.68.", "The remaining notes are on the crystal's structure and ground state.", "The magnetic order is undecided, since the lowest states are too close to rank with confidence. Only some starts reach its moments, and DFT often gives such a metal moments that the real one lacks, so this one's may not be real."]}, "run_times": {"this_property": ["r²SCAN relaxation in a fixed cell, 5 runs (12 atoms, 432 k-points, spin-polarised): from 19 s (1 step) to 40 s (4 steps) on 16 vCPUs (AMD EPYC), summing to 2.3 min."]}}